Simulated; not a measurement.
{"formula": "BaPaMoO6", "space_group": "P-31c", "property": "magnetic ground state among collinear orders", "method": {"name": "r²SCAN", "program": "dft", "known_error": "On insulators without a U in our tests, it told rightly whether a magnet has a net moment or is an antiferromagnet in 124 of 135, missed measured ordered moments by 0.4 μB on average, and gave an order to 9 of 22 that really have none. Its competing phases and elements may have used any of our builds. Put on one zero, their energies agreed within 0.13 meV per atom in nine of ten, but about one magnetic run in fifty ended in another state."}, "notes": ["The moments are spins alone, and a site's is that within a sphere whose radius is about 0.4 of its atom's shortest bond. That holds only a third to three quarters of a 4d or 5d ion's spin.", "The values with spin–orbit coupling rest on a further run, with no atom moved and the spins started along c. All the others leave it out.", "Few compounds of Pa have been made, so a missing competing phase is likelier than usual."], "caution": "Some of these results are doubtful; see the notes after them.", "values": {"magnetic_order": "ferromagnetic", "kind_of_order_is_decided_in_this_method": false, "net_moment_μB_per_formula_unit": 1.0, "magnetisation_T": 0.076, "site_moments_μB": {"Pa": 0.08, "Mo": 0.5}, "with_spin_orbit": {"sizes_of_spin_moments_μB": {"Mo": 0.5}, "net_spin_moment_μB_per_formula_unit": 0.99}, "without_it_on_the_same_k_points": {"sizes_of_spin_moments_μB": {"Mo": 0.5}, "net_spin_moment_μB_per_formula_unit": 1.0}, "list_of_orders": [{"order": "parallel spins", "energy_meV_per_magnetic_atom": 0}, {"order": "spins opposed in none of the Mo–Mo pairs at 5.64 Å and half at 6.42 Å", "energy_meV_per_magnetic_atom": 0.4}, {"order": "spins opposed in none of the Mo–Mo pairs at 5.64 Å and all at 6.42 Å", "energy_meV_per_magnetic_atom": 0.8}, {"order": "spins opposed in 2/3 of the Mo–Mo pairs at 5.64 Å and 1/3 at 6.42 Å", "energy_meV_per_magnetic_atom": 3.0}]}, "structure": {"cell": {"a": 5.638, "c": 11.075}, "sites": [["Ba", "2b", 0, 0, 0], ["Pa", "2c", "1/3", "2/3", 0.25], ["Mo", "2d", "2/3", "1/3", 0.25], ["O", "12i", 0.0257, 0.3929, 0.6516]], "relaxed_in": "r²SCAN", "starting_structure": "a calculated one from the Alexandria database"}, "ground_state": {"method": "r²SCAN", "program": "dft", "energy_above_hull_meV_per_atom": 131}, "notes_on_the_results": {"notes": ["By their coarse meshes of k-points, the list's energies can be several meV off.", "The magnetic order is undecided, since the lowest states are too close to rank with confidence. One of them has opposed spins and no net moment, and the values are for another.", "This is the lowest state found from seven collinear starts. The list's distances and energies, per Mo, are from rougher runs with fewer k-points, on the structure relaxed from parallel spins. With the full k-points, and relaxed only where that promised a gain, the best other state lies 0.4 meV per Mo higher. The gap depends on the order: in r²SCAN and on the same k-points, another state, with opposed spins and no net moment, has a gap that is 0.06 eV wider. In the rougher runs, an opposed order at +3.0 meV per Mo has a gap in r²SCAN that is 0.16 eV wider than parallel spins'. The list leaves out further states, from +3.0 up.", "Without a U, the gap in r²SCAN of a compound with moments on an open d shell can be several times too narrow."]}}